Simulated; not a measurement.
{"formula": "Ni2Ru2Ir", "space_group": "P2_1/m", "property": "Bader charges", "method": {"name": "r²SCAN, with Bader's analysis of the density", "program": "our DFT code", "known_error": "In our tests on over 100 crystals, our DFT code's and VASP's mean charges of an element differed by 0.01 e in the median, and by about 0.3 e at most, in perchlorates, where our DFT code's match a calculation with all the electrons."}, "notes": ["A Bader charge is not an oxidation state: in a salt it's usually smaller, and in an alloy it also counts how the atoms share the space.", "Our own script averages the atoms' charges, and gives any maximum of the density on a bond between two like atoms of a non-metal or metalloid to those atoms.", "Electrons between the atoms, as in an electride, count as an atom's unless the density has a maximum there.", "The values leave out spin–orbit coupling."], "values": {"mean_charges_e": {"Ni": 0.09, "Ru": 0.11, "Ir": -0.41}, "mean_basin_volumes_Å3": {"Ni": 10.3, "Ru": 13.3, "Ir": 15.4}}, "structure": {"cell": {"a": 4.53, "b": 4.218, "c": 6.907, "beta": 108.46}, "sites": [["Ni", "2e", 0.0644, 0.25, 0.2923], ["Ni", "2e", 0.8715, 0.25, 0.9062], ["Ru", "2e", 0.459, 0.25, 0.0998], ["Ru", "2e", 0.6731, 0.25, 0.5112], ["Ir", "2e", 0.2563, 0.25, 0.7025]], "relaxed_in": "r²SCAN", "starting_structure": "a calculated one from the Alexandria database"}, "ground_state": {"method": "r²SCAN", "program": "our DFT code", "energy_above_hull_meV_per_atom": 93, "magnetic_order": "none"}, "run_times": {"this_property": ["Our DFT code, r²SCAN single point with Bader charges (10 atoms, 704 k-points): 21 s on 16 vCPUs (Intel Xeon)."]}}